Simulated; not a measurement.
{"formula": "Cu2CdSiS4", "space_group": "Pmn2_1", "property": "point defect", "of": {"defect": "Cd on Cu's site"}, "method": {"name": "r²SCAN supercell at one k-point, searched from several starting structures in PBEsol, corrected for its size, and set against HSE06's band edges", "program": "VASP 6.6.1, with our DFT code for the band edges and the permittivity, and pydefect 0.10.1 for the correction", "known_error": "This sort of defect wasn't checked systematically, but donors' levels deeper than 0.1 eV were 0.4 eV from measured ones on average, and anion vacancies' 0.6 eV; formation energies were 0.5 eV off for Schottky and Frenkel pairs, nearly all in halides, and a like calculation of neutral oxygen vacancies was 0.8 eV off."}, "notes": ["Charges from +1 to −1 were calculated, in a supercell of 64 atoms whose images lie 11.8 Å apart. There, at one mean-value k-point, away from Γ, VASP relaxed ten defect structures with PBEsol, and then, with r²SCAN, the best at each charge that the defect held. A relaxation stops, often at its first step in the second functional, once it is predicted to gain under 4 meV more in the first or 8 meV in the second, and that gain is counted. One that runs out of steps may have up to 50 meV left. The size correction (after Kumagai and Oba) uses a static permittivity of 8.5 to 9.7 by axis.", "A DX centre isn't ruled out, since the search has missed that deep state of charge −1 in other such donors. Only the nearest neighbours are listed, so longer bonds may be left out.", "The remaining notes are on the crystal's structure and ground state.", "r²SCAN puts Cu's and Ag's filled d levels too high, so such a compound's gap is typically 0.6 to 1.1 eV too narrow, and can close."], "structure": {"cell": {"a": 7.611, "b": 6.44, "c": 6.239}, "sites": [["Cu", "4b", 0.2484, 0.1752, 0], ["Cd", "2a", 0, 0.3468, 0.4969], ["Si", "2a", 0, 0.6809, 0.9934], ["S", "2a", 0, 0.359, 0.9042], ["S", "2a", 0, 0.7086, 0.3361], ["S", "4b", 0.2238, 0.8405, 0.8653]], "relaxed_in": "r²SCAN", "starting_structure": "a calculated one from the Materials Project"}, "values": {"host_band_gap_eV": 2.33, "stable_charges": [1, 0], "further_charges_may_be_stable": true, "transition_levels": [{"charges": "+1/0", "above_valence_band_eV": 2.29, "below_conduction_band_eV": 0.04, "kind": "shallow donor"}], "formation_energy_with_fermi_level_at_valence_band_top_eV": {"+1": -0.42, "0": 1.88, "-1": 4.34}, "formation_energy_with_fermi_level_in_mid_gap_eV": 0.75, "growth_for_these_energies": {"favours_the_defect": "most", "chemical_potentials_from_elements_at_0_K_eV": {"Cd": -0.59, "Cu": -0.06}, "in_equilibrium_with": ["solid Cu₄Si from our own calculations", "solid Cd₄SiS₆ from the Materials Project", "solid Cd₂SiS₄ from Alexandria"]}, "opposite_growth": {"chemical_potentials_from_elements_at_0_K_eV": {"Cd": -0.84, "Cu": 0.0}, "in_equilibrium_with": ["solid Cu₃SiS₄ from Alexandria"], "adds_to_formation_energy_eV": 0.31}}, "ground_state": {"method": "r²SCAN", "program": "our DFT code", "energy_above_hull_meV_per_atom": 0, "magnetic_order": "none"}, "notes_on_the_results": {"notes": ["Aligned by the mean electrostatic potential, HSE06's valence-band top lies 0.75 eV below r²SCAN's, and its conduction-band bottom 0.14 eV above r²SCAN's, whose gap is 1.44 eV with the supercell's settings. Unless it is said below, a deep level stays put while those edges move, so its depth changes by that edge's shift.", "The level (+1/0) is shallow: no deeper state of its electron was found by a search that began in PBEsol, and a hydrogen-like model with a calculated band mass of 0.24 free-electron masses binds it by roughly 0.038 eV. No negative state was found to be stable in the gap (though the crossing (+1/−1) lies only 0.05 eV inside the conduction band).", "At a charge of +1, it has 4 S at 2.50 Å, where Cu had 4 S at 2.29 to 2.32 Å.", "At a charge of −1 it or the atoms near it can rearrange, but the best such structure that was found misses being stable by 0.13 eV where it comes nearest: it has 3 S at 2.50 to 2.59 Å and 1 Cd at 2.61 Å, where Cu had 4 S at 2.29 to 2.32 Å, and lies 1.2 Å off the site, and one S atom has moved 0.7 Å off its site.", "With the Fermi level less than 0.42 eV above the valence-band top its energy is below zero, so it would form until it had pushed the Fermi level back."]}, "run_times": {"this_property": ["Our DFT code, r²SCAN single point (16 atoms, 36 k-points): 34 s on 4 vCPUs (Intel Xeon).", "Our DFT code, HSE06 single point with band energies (16 atoms, 54 k-points, bands at 1 k-point): 2.4 min on 16 vCPUs (Intel Xeon).", "Our DFT code, r²SCAN single point with band energies (16 atoms, 64 k-points, bands at 4 k-points): 17 s on 4 vCPUs (AMD EPYC).", "Our DFT code, r²SCAN DFPT Γ-point phonons, permittivity and Born charges with their ground state (16 atoms, 72 k-points, 72-point k-mesh for the density and further k-points of its own for the field's response): 86 s on 16 vCPUs (AMD EPYC).", "pydefect, finite-size charge corrections, 12 runs: 2 to 3 s each on 4 vCPUs (AMD EPYC), summing to 34 s.", "Its runs, timed or not, include those on the perfect crystal, and any on an element, but not those behind its hull of competing phases."]}}